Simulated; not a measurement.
{"formula": "CsLi2Ca2Br7", "space_group": "I4/mmm", "property": "refractive index and optical absorption", "method": {"name": "r²SCAN+rVV10 by independent particles, moved to HSE06's gap, without excitons, local fields, phonons or spin–orbit coupling", "program": "dft", "known_error": "In our tests on 54 crystals with direct gaps over 1.2 eV, it missed the refractive index measured below the gap by 3% on average, while Abbe numbers were about a quarter too high, and absorption near the edge was often only half the measured."}, "notes": ["The onsets rest on HSE06's gap, which is too narrow in such halides, and leave out excitons, which lower a real edge and so take back part of that error. In our tests on five, that gap lay from 1.5 eV under the measured edge of absorption to 0.3 above it.", "The remaining notes are on the crystal's structure and ground state.", "The gap of a halide in r²SCAN+rVV10 is typically 25 to 35% too narrow, by our tests."], "values": {"refractive_index_at_long_wavelengths": 1.77, "electronic_permittivity": 3.15, "refractive_index_at_589_nm": 1.81, "birefringence_at_long_wavelengths": 0.001, "birefringence_at_589_nm": 0.0, "abbe_number": 35, "onset_of_direct_absorption_at_1_per_μm_eV": 5.96, "onset_above_band_gap_eV": 0.16, "onset_of_direct_absorption_at_10_per_μm_eV": 6.27, "direct_absorption_at_589_nm_per_μm": 0, "efficiency_of_an_ideal_solar_cell_0.5_μm_thick_by_direct_absorption_percent": 0.0}, "structure": {"cell": {"a": 5.662, "c": 22.386}, "sites": [["Cs", "2a", 0, 0, 0], ["Li", "4d", 0, 0.5, 0.25], ["Ca", "4e", 0, 0, 0.3741], ["Br", "2b", 0, 0, 0.5], ["Br", "4e", 0, 0, 0.2477], ["Br", "8g", 0, 0.5, 0.1259]], "relaxed_in": "r²SCAN+rVV10", "starting_structure": "a calculated one from the Alexandria database"}, "ground_state": {"method": "r²SCAN+rVV10", "program": "dft", "energy_above_hull_meV_per_atom": 18, "magnetic_order": "none"}, "notes_on_the_results": {"notes": ["Every transition is moved up by 0.50 eV, which makes the least direct gap 5.95 eV, as in HSE06. The band gap in HSE06 is 5.80 eV, and without phonons nothing is absorbed between the two.", "The transition across r²SCAN+rVV10's least direct gap, at Γ, is allowed: its Kane energy 2|p|²/m is 3.63 eV, as a mean over polarisations (5.4 across c and 0.00 along c). Several states lie at each end, and the Kane energy is summed over those at one end. Another strong transition lies only 0.04 eV higher, and isn't counted.", "The polarisations' onsets lie close together: their spread, from where one reaches 1 per μm to where all do, is 0.04 eV.", "Up to 13 eV, the mean ε₂, smoothed by 0.1 eV, has peaks of 5.2 at 7.3 eV and 4.8 at 9.1 eV."]}, "run_times": {"this_property": ["HSE06 single point with band energies (12 atoms, 25 k-points, bands at 4 k-points): 21 s on 16 vCPUs (Intel Xeon).", "r²SCAN+rVV10 single point with independent-particle optics (12 atoms, 75 k-points, 116 bands, k·p interpolation between the k-points): 91 s on 4 vCPUs (Intel Xeon).", "r²SCAN+rVV10 single point with independent-particle optics (12 atoms, 75 k-points, 1 k-point for the optics, 45 empty bands): 38 s on 4 vCPUs (Intel Xeon).", "Together these used 14 vCPU-minutes."]}}